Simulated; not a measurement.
{"material": "amorphous Al₀.₉Sn₀.₁O₀.₉₄N₀.₄ on GaN", "family": "amorphous insulators on GaN and silicon carbide", "design": {"channel": "GaN", "host": "Al", "guest": "Sn", "share": 0.1, "nitrogen": 0.3}, "what": "one periodic stack of amorphous Al₀.₉Sn₀.₁O₀.₉₄N₀.₄ and GaN(0001), with two interfaces", "formula": "Al52Ga120Sn6H18N146O60", "method": "Quenched from the melt with the learned potential PET-MAD, and partly relaxed in r²SCAN with the channel's inner planes held. The barriers use this stack's line-up, HSE06 edges for the channel, and dielectric-dependent PBE0 edges for the vibrating glass. The channel is two mirrored halves, whose backs are capped with hydrogen and face each other across a gap.", "check_against_measurements": {"summary": "Barriers for holes were compared with 18 photoemission values from three groups, mostly of simple oxides on GaN. A change of insulator within one group's values was 0.63 eV off, against 1.03 eV for predicting no change, but among the metal oxides alone it was hardly better than predicting no change. Barriers for electrons failed the same check (1.6 eV off, no better than no change), and oxynitrides, the interface's own dipole and the other properties are unchecked.", "properties": {"barrier for holes": {"bar": "missed, with an error in a change of 0.63 eV, where 0.5 was allowed and predicting no change gives 1.03", "least_change_taken_as_resolved": "0.65 eV"}}, "failed": {"barrier for electrons": "an error in a change of 1.63 eV, against a bar of 0.50 and 1.60 for predicting no change"}}, "known_limit": "Against 12 measured cases on GaN and SiC, ten of this method's conduction edges were within about 0.8 eV, as often high as low. MgO's was about 3 eV too low, and that of an oxide of Al and Ti 1.5 eV too high. So a change in the barrier for electrons between insulators was no better than predicting none.", "caveats": ["By our own rule, a cell is partly crystallised if its cations' strongest Bragg peak is over half a perfect crystal's. Glassy ones have 0.15 to 0.4 of it, and some lie between.", "The hybrid's gaps of these glasses can miss those of real films by about 2 eV either way. Silica's is 9.9 eV against a measured 8.9 (Afanas'ev and Stesmans, 2000), and MgO's barriers on GaN are 2.3 eV for holes and 0.1 for electrons, against a measured 1.2 and 2.8 (Supardan and colleagues, 2019)."], "against_photoemission": "This very pair wasn't compared. In the check's Al₂O₃ on GaN, the insulator's conduction edge over the channel's valence edge is 0.13 eV above the median of 3 series of measurements (whose values span 0.8 eV), and the barrier for holes is within 0.1 eV of the median of 2 series of measurements (whose values span 0.8 eV). Nitrogen moves the valence edge, and this design may miss by another amount.", "quench_ps": 13.8, "partly_crystallised": false, "strongest_bragg_peak_of_the_cations": 0.223, "barriers_ev": {"electrons": 1.021, "holes": 0.219}, "r2scan_gap_at_one_k_point_ev": 1.184, "largest_force_left_ev_angstrom": 0.058, "structure_from_learned_potential": {"lattice_angstrom": [[9.567, 5.524, 0.0], [-9.567, 5.524, 0.0], [0.0, 0.0, 46.471]], "sites_fractional": [["Ga", 0.9907, 0.4904, 0.6034], ["Ga", 0.1622, 0.8276, 0.6024], ["Ga", 0.0004, 0.9998, 0.6055], ["Ga", 0.1642, 0.3307, 0.606], ["Ga", 0.3312, 0.6618, 0.6021], ["Ga", 0.3279, 0.164, 0.6017], ["Ga", 0.4995, 0.5018, 0.6053], ["Ga", 0.6633, 0.8329, 0.6008], ["Ga", 0.4956, 0.9958, 0.6037], ["Ga", 0.6662, 0.3358, 0.6018], ["Ga", 0.8349, 0.669, 0.6029], ["Ga", 0.8288, 0.161, 0.6024], ["N", 0.1606, 0.6579, 0.5897], ["N", 0.33, 0.9963, 0.5901], ["N", 0.1614, 0.1655, 0.5898], ["N", 0.331, 0.4944, 0.5903], ["N", 0.4958, 0.83, 0.5885], ["N", 0.4973, 0.3338, 0.59], ["N", 0.6658, 0.6654, 0.5899], ["N", 0.8341, 0.9975, 0.5896], ["N", 0.6635, 0.1655, 0.5901], ["N", 0.8326, 0.5026, 0.5891], ["N", 1.0, 0.8354, 0.5898], ["N", 0.9975, 0.3278, 0.59], ["Ga", 0.1657, 0.6651, 0.5477], ["Ga", 0.3332, 0.9995, 0.5478], ["Ga", 0.1652, 0.1667, 0.5481], ["Ga", 0.3329, 0.4984, 0.5482], ["Ga", 0.4992, 0.8329, 0.5471], ["Ga", 0.4995, 0.334, 0.5479], ["Ga", 0.6662, 0.6657, 0.5478], ["Ga", 0.8346, 0.0, 0.5476], ["Ga", 0.6663, 0.1663, 0.5478], ["Ga", 0.8339, 0.5008, 0.5473], ["Ga", 0.0001, 0.8344, 0.5478], ["Ga", 0.0007, 0.3328, 0.548], ["N", 0.0, 0.5, 0.5341], ["N", 0.1667, 0.8333, 0.5341], ["N", 0.0, 0.0, 0.5341], ["N", 0.1667, 0.3333, 0.5341], ["N", 0.3333, 0.6667, 0.5341], ["N", 0.3333, 0.1667, 0.5341], ["N", 0.5, 0.5, 0.5341], ["N", 0.6667, 0.8333, 0.5341], ["N", 0.5, 0.0, 0.5341], ["N", 0.6667, 0.3333, 0.5341], ["N", 0.8333, 0.6667, 0.5341], ["N", 0.8333, 0.1667, 0.5341], ["Ga", 0.0, 0.5, 0.492], ["Ga", 0.1667, 0.8333, 0.492], ["Ga", 0.0, 0.0, 0.492], ["Ga", 0.1667, 0.3333, 0.492], ["Ga", 0.3333, 0.6667, 0.492], ["Ga", 0.3333, 0.1667, 0.492], ["Ga", 0.5, 0.5, 0.492], ["Ga", 0.6667, 0.8333, 0.492], ["Ga", 0.5, 0.0, 0.492], ["Ga", 0.6667, 0.3333, 0.492], ["Ga", 0.8333, 0.6667, 0.492], ["Ga", 0.8333, 0.1667, 0.492], ["N", 0.1667, 0.6667, 0.4782], ["N", 0.3333, 1.0, 0.4782], ["N", 0.1667, 0.1667, 0.4782], ["N", 0.3333, 0.5, 0.4782], ["N", 0.5, 0.8333, 0.4782], ["N", 0.5, 0.3333, 0.4782], ["N", 0.6667, 0.6667, 0.4782], ["N", 0.8333, 1.0, 0.4782], ["N", 0.6667, 0.1667, 0.4782], ["N", 0.8333, 0.5, 0.4782], ["N", 0.0, 0.8333, 0.4782], ["N", 1.0, 0.3333, 0.4782], ["Ga", 0.1667, 0.6667, 0.4361], ["Ga", 0.3333, 1.0, 0.4361], ["Ga", 0.1667, 0.1667, 0.4361], ["Ga", 0.3333, 0.5, 0.4361], ["Ga", 0.5, 0.8333, 0.4361], ["Ga", 0.5, 0.3333, 0.4361], ["Ga", 0.6667, 0.6667, 0.4361], ["Ga", 0.8333, 1.0, 0.4361], ["Ga", 0.6667, 0.1667, 0.4361], ["Ga", 0.8333, 0.5, 0.4361], ["Ga", 0.0, 0.8333, 0.4361], ["Ga", 1.0, 0.3333, 0.4361], ["N", 0.0, 0.5, 0.4223], ["N", 0.1667, 0.8333, 0.4223], ["N", 0.0, 0.0, 0.4223], ["N", 0.1667, 0.3333, 0.4223], ["N", 0.3333, 0.6667, 0.4223], ["N", 0.3333, 0.1667, 0.4223], ["N", 0.5, 0.5, 0.4223], ["N", 0.6667, 0.8333, 0.4223], ["N", 0.5, 0.0, 0.4223], ["N", 0.6667, 0.3333, 0.4223], ["N", 0.8333, 0.6667, 0.4223], ["N", 0.8333, 0.1667, 0.4223], ["Ga", 0.0, 0.5, 0.3802], ["Ga", 0.1667, 0.8333, 0.3802], ["Ga", 0.0, 0.0, 0.3802], ["Ga", 0.1667, 0.3333, 0.3802], ["Ga", 0.3333, 0.6667, 0.3802], ["Ga", 0.3333, 0.1667, 0.3802], ["Ga", 0.5, 0.5, 0.3802], ["Ga", 0.6667, 0.8333, 0.3802], ["Ga", 0.5, 0.0, 0.3802], ["Ga", 0.6667, 0.3333, 0.3802], ["Ga", 0.8333, 0.6667, 0.3802], ["Ga", 0.8333, 0.1667, 0.3802], ["N", 0.1667, 0.6667, 0.3664], ["N", 0.3333, 1.0, 0.3664], ["N", 0.1667, 0.1667, 0.3664], ["N", 0.3333, 0.5, 0.3664], ["N", 0.5, 0.8333, 0.3664], ["N", 0.5, 0.3333, 0.3664], ["N", 0.6667, 0.6667, 0.3664], ["N", 0.8333, 1.0, 0.3664], ["N", 0.6667, 0.1667, 0.3664], ["N", 0.8333, 0.5, 0.3664], ["N", 0.0, 0.8333, 0.3664], ["N", 1.0, 0.3333, 0.3664], ["H", 0.3333, 1.0, 0.3445], ["H", 0.1667, 0.1667, 0.3445], ["H", 0.3333, 0.5, 0.3445], ["H", 0.5, 0.8333, 0.3445], ["H", 0.6667, 0.6667, 0.3445], ["H", 0.6667, 0.1667, 0.3445], ["H", 0.8333, 0.5, 0.3445], ["H", 0.0, 0.8333, 0.3445], ["H", 1.0, 0.3333, 0.3445], ["Ga", 0.9979, 0.5031, 0.0017], ["Ga", 0.1689, 0.8382, 0.0078], ["Ga", 0.0086, 0.0152, 0.9953], ["Ga", 0.1704, 0.3376, 0.9993], ["Ga", 0.3359, 0.6673, 0.0005], ["Ga", 0.3341, 0.1687, 0.0003], ["Ga", 0.5037, 0.5069, 0.0009], ["Ga", 0.6696, 0.8368, 0.9983], ["Ga", 0.506, 0.0054, 0.0022], ["Ga", 0.6652, 0.3391, 0.9997], ["Ga", 0.8344, 0.6721, 0.9986], ["Ga", 0.8369, 0.1765, 0.9954], ["N", 0.1693, 0.6701, 0.0138], ["N", 0.3377, 0.0036, 0.0148], ["N", 0.1695, 0.1692, 0.014], ["N", 0.3362, 0.5041, 0.0146], ["N", 0.5032, 0.8365, 0.0135], ["N", 0.4979, 0.3366, 0.0139], ["N", 0.6703, 0.6736, 0.0139], ["N", 0.8367, 0.0061, 0.0107], ["N", 0.671, 0.1728, 0.0136], ["N", 0.8313, 0.5059, 0.0146], ["N", 0.003, 0.8425, 0.0126], ["N", 0.003, 0.3386, 0.0138], ["Ga", 0.167, 0.665, 0.0569], ["Ga", 0.3357, 0.0025, 0.0572], ["Ga", 0.1664, 0.1666, 0.0555], ["Ga", 0.3333, 0.4994, 0.056], ["Ga", 0.5012, 0.8334, 0.0558], ["Ga", 0.5001, 0.334, 0.0558], ["Ga", 0.6671, 0.6678, 0.0557], ["Ga", 0.8342, 0.0017, 0.054], ["Ga", 0.6693, 0.1686, 0.0555], ["Ga", 0.8323, 0.5006, 0.056], ["Ga", 0.9977, 0.8348, 0.0559], ["Ga", 0.0, 0.3328, 0.0554], ["N", 0.0, 0.5, 0.0697], ["N", 0.1667, 0.8333, 0.0697], ["N", 0.0, 0.0, 0.0697], ["N", 0.1667, 0.3333, 0.0697], ["N", 0.3333, 0.6667, 0.0697], ["N", 0.3333, 0.1667, 0.0697], ["N", 0.5, 0.5, 0.0697], ["N", 0.6667, 0.8333, 0.0697], ["N", 0.5, 0.0, 0.0697], ["N", 0.6667, 0.3333, 0.0697], ["N", 0.8333, 0.6667, 0.0697], ["N", 0.8333, 0.1667, 0.0697], ["Ga", 0.0, 0.5, 0.1118], ["Ga", 0.1667, 0.8333, 0.1118], ["Ga", 0.0, 0.0, 0.1118], ["Ga", 0.1667, 0.3333, 0.1118], ["Ga", 0.3333, 0.6667, 0.1118], ["Ga", 0.3333, 0.1667, 0.1118], ["Ga", 0.5, 0.5, 0.1118], ["Ga", 0.6667, 0.8333, 0.1118], ["Ga", 0.5, 0.0, 0.1118], ["Ga", 0.6667, 0.3333, 0.1118], ["Ga", 0.8333, 0.6667, 0.1118], ["Ga", 0.8333, 0.1667, 0.1118], ["N", 0.1667, 0.6667, 0.1256], ["N", 0.3333, 1.0, 0.1256], ["N", 0.1667, 0.1667, 0.1256], ["N", 0.3333, 0.5, 0.1256], ["N", 0.5, 0.8333, 0.1256], ["N", 0.5, 0.3333, 0.1256], ["N", 0.6667, 0.6667, 0.1256], ["N", 0.8333, 1.0, 0.1256], ["N", 0.6667, 0.1667, 0.1256], ["N", 0.8333, 0.5, 0.1256], ["N", 0.0, 0.8333, 0.1256], ["N", 1.0, 0.3333, 0.1256], ["Ga", 0.1667, 0.6667, 0.1677], ["Ga", 0.3333, 1.0, 0.1677], ["Ga", 0.1667, 0.1667, 0.1677], ["Ga", 0.3333, 0.5, 0.1677], ["Ga", 0.5, 0.8333, 0.1677], ["Ga", 0.5, 0.3333, 0.1677], ["Ga", 0.6667, 0.6667, 0.1677], ["Ga", 0.8333, 1.0, 0.1677], ["Ga", 0.6667, 0.1667, 0.1677], ["Ga", 0.8333, 0.5, 0.1677], ["Ga", 0.0, 0.8333, 0.1677], ["Ga", 1.0, 0.3333, 0.1677], ["N", 0.0, 0.5, 0.1814], ["N", 0.1667, 0.8333, 0.1814], ["N", 0.0, 0.0, 0.1814], ["N", 0.1667, 0.3333, 0.1814], ["N", 0.3333, 0.6667, 0.1814], ["N", 0.3333, 0.1667, 0.1814], ["N", 0.5, 0.5, 0.1814], ["N", 0.6667, 0.8333, 0.1814], ["N", 0.5, 0.0, 0.1814], ["N", 0.6667, 0.3333, 0.1814], ["N", 0.8333, 0.6667, 0.1814], ["N", 0.8333, 0.1667, 0.1814], ["Ga", 0.0, 0.5, 0.2235], ["Ga", 0.1667, 0.8333, 0.2235], ["Ga", 0.0, 0.0, 0.2235], ["Ga", 0.1667, 0.3333, 0.2235], ["Ga", 0.3333, 0.6667, 0.2235], ["Ga", 0.3333, 0.1667, 0.2235], ["Ga", 0.5, 0.5, 0.2235], ["Ga", 0.6667, 0.8333, 0.2235], ["Ga", 0.5, 0.0, 0.2235], ["Ga", 0.6667, 0.3333, 0.2235], ["Ga", 0.8333, 0.6667, 0.2235], ["Ga", 0.8333, 0.1667, 0.2235], ["N", 0.1667, 0.6667, 0.2373], ["N", 0.3333, 1.0, 0.2373], ["N", 0.1667, 0.1667, 0.2373], ["N", 0.3333, 0.5, 0.2373], ["N", 0.5, 0.8333, 0.2373], ["N", 0.5, 0.3333, 0.2373], ["N", 0.6667, 0.6667, 0.2373], ["N", 0.8333, 1.0, 0.2373], ["N", 0.6667, 0.1667, 0.2373], ["N", 0.8333, 0.5, 0.2373], ["N", 0.0, 0.8333, 0.2373], ["N", 1.0, 0.3333, 0.2373], ["H", 0.3333, 1.0, 0.2593], ["H", 0.1667, 0.1667, 0.2593], ["H", 0.3333, 0.5, 0.2593], ["H", 0.5, 0.8333, 0.2593], ["H", 0.6667, 0.6667, 0.2593], ["H", 0.6667, 0.1667, 0.2593], ["H", 0.8333, 0.5, 0.2593], ["H", 0.0, 0.8333, 0.2593], ["H", 1.0, 0.3333, 0.2593], ["Al", 0.0163, 0.2196, 0.9417], ["O", 0.6649, 0.6663, 0.7945], ["O", 0.6716, 0.8395, 0.6412], ["Sn", 0.3953, 0.736, 0.8221], ["O", 0.1466, 0.789, 0.6411], ["N", 0.6639, 0.3965, 0.8563], ["O", 0.907, 0.9297, 0.7987], ["Al", 0.3269, 0.5053, 0.6635], ["Al", 0.3019, 0.4637, 0.7326], ["Al", 0.5755, 0.2168, 0.8731], ["O", 0.7595, 0.0997, 0.7816], ["Al", 0.7962, 0.8624, 0.8778], ["O", 0.8844, 0.3064, 0.689], ["Al", 0.3841, 0.2609, 0.8905], ["N", 0.5659, 0.1602, 0.7962], ["N", 0.3303, 0.5505, 0.9073], ["O", 0.1574, 0.4019, 0.8483], ["Al", 0.8121, 0.1522, 0.8664], ["Al", 0.4887, 0.577, 0.884], ["Al", 0.9935, 0.6835, 0.6666], ["Al", 0.6408, 0.0058, 0.753], ["O", 0.4992, 0.9945, 0.9612], ["O", 0.7339, 0.9808, 0.8839], ["N", 0.3194, 0.5605, 0.6994], ["Al", 0.7224, 0.8525, 0.7908], ["Al", 0.6617, 0.2983, 0.7618], ["N", 0.3744, 0.3987, 0.8687], ["O", 0.4735, 0.5447, 0.7496], ["O", 0.0363, 0.0955, 0.6955], ["O", 0.2176, 0.1061, 0.8991], ["O", 0.4817, 0.231, 0.7485], ["Al", 0.2153, 0.6474, 0.7122], ["Al", 0.9429, 0.2264, 0.785], ["Al", 0.8569, 0.2763, 0.7257], ["Al", 0.3087, 0.6938, 0.8948], ["Al", 0.6559, 0.9841, 0.657], ["O", 0.3741, 0.5556, 0.8095], ["O", 0.8991, 0.6483, 0.8783], ["N", 0.5098, 0.5251, 0.6477], ["Al", 0.9883, 0.0753, 0.8274], ["N", 0.7941, 0.6466, 0.7431], ["O", 0.0236, 0.0176, 0.6458], ["N", 0.3364, 0.2976, 0.69], ["Al", 0.6829, 0.6885, 0.9389], ["Al", 0.7792, 0.3716, 0.6701], ["N", 0.2365, 0.2681, 0.7443], ["Al", 0.9729, 0.3024, 0.6571], ["Al", 0.4875, 0.5282, 0.7876], ["Al", 0.2436, 0.2126, 0.782], ["O", 0.3554, 0.6683, 0.9607], ["O", 0.9555, 0.2137, 0.7434], ["O", 0.5878, 0.2383, 0.6871], ["N", 0.3971, 0.3453, 0.8024], ["Al", 0.7937, 0.6188, 0.7826], ["Sn", 0.6655, 0.711, 0.7305], ["Al", 0.4899, 0.8362, 0.9476], ["Al", 0.9423, 0.9251, 0.6789], ["O", 0.8413, 0.4153, 0.7421], ["Al", 0.5002, 0.1464, 0.9453], ["N", 0.1532, 0.8712, 0.8549], ["N", 0.6836, 0.8697, 0.7524], ["O", 0.9406, 0.9611, 0.8572], ["N", 0.6475, 0.3248, 0.9591], ["N", 0.2421, 0.753, 0.8033], ["N", 0.5222, 0.228, 0.9096], ["Sn", 0.4891, 0.3285, 0.6631], ["Al", 0.9976, 0.3856, 0.8349], ["Al", 0.9533, 0.8742, 0.9379], ["O", 0.4496, 0.8577, 0.9118], ["N", 0.1896, 0.334, 0.9596], ["O", 0.6633, 0.6914, 0.8643], ["O", 0.8197, 0.1389, 0.6432], ["N", 0.883, 0.1727, 0.8288], ["Al", 0.1775, 0.1861, 0.6649], ["N", 0.6201, 0.093, 0.8571], ["Al", 0.2224, 0.1703, 0.9385], ["N", 0.0897, 0.7021, 0.7336], ["O", 0.6803, 0.1681, 0.7359], ["Sn", 0.548, 0.3107, 0.8205], ["Al", 0.9377, 0.6259, 0.9392], ["O", 0.6644, 0.3651, 0.6412], ["Al", 0.5533, 0.9255, 0.8782], ["O", 0.2354, 0.0404, 0.7822], ["N", 0.8389, 0.6997, 0.9584], ["O", 0.8646, 0.4721, 0.916], ["Al", 0.8936, 0.5816, 0.7248], ["Al", 0.2074, 0.3871, 0.8856], ["Al", 0.9459, 0.509, 0.8797], ["O", 0.0693, 0.2577, 0.9056], ["O", 0.4995, 0.9674, 0.6423], ["O", 0.8158, 0.8294, 0.914], ["O", 0.0766, 0.1856, 0.7917], ["O", 0.5162, 0.5281, 0.9604], ["O", 0.1141, 0.6247, 0.6793], ["O", 0.4007, 0.1658, 0.8571], ["Al", 0.3511, 0.2226, 0.7238], ["Al", 0.8257, 0.3557, 0.9462], ["O", 0.0558, 0.8003, 0.9244], ["Al", 0.2888, 0.3628, 0.8337], ["O", 0.3264, 0.6506, 0.642], ["O", 0.3705, 0.3341, 0.9258], ["O", 0.8468, 0.5391, 0.6873], ["O", 0.9277, 0.4239, 0.6411], ["Al", 0.4092, 0.0672, 0.7721], ["N", 0.8589, 0.2156, 0.9554], ["Sn", 0.1037, 0.6138, 0.7741], ["O", 0.0281, 0.8327, 0.6891], ["O", 0.9705, 0.5204, 0.9631], ["O", 0.3388, 0.1318, 0.9605], ["O", 0.2956, 0.038, 0.7162], ["O", 0.6376, 0.8157, 0.9569], ["N", 0.9826, 0.7181, 0.7937], ["O", 0.6016, 0.8881, 0.8113], ["O", 0.903, 0.3359, 0.8714], ["O", 0.336, 0.8351, 0.6943], ["Al", 0.0934, 0.7332, 0.8277], ["O", 0.1724, 0.1629, 0.8377], ["O", 0.3174, 0.179, 0.6409], ["O", 0.015, 0.5558, 0.842], ["Sn", 0.4843, 0.0336, 0.706], ["O", 0.0007, 0.4068, 0.7944], ["O", 0.1301, 0.6475, 0.8936], ["O", 0.6907, 0.4359, 0.7869], ["O", 0.8413, 0.6927, 0.6432], ["Al", 0.0375, 0.902, 0.7807], ["Al", 0.2045, 0.0512, 0.8609], ["Al", 0.7151, 0.5632, 0.8756], ["N", 0.6188, 0.5508, 0.9097], ["O", 0.7596, 0.791, 0.6885], ["Al", 0.6831, 0.6937, 0.656], ["Al", 0.3409, 0.4889, 0.9438], ["Al", 0.0764, 0.7763, 0.8871], ["Al", 0.1265, 0.8814, 0.7217], ["Al", 0.057, 0.1328, 0.7335], ["O", 0.6351, 0.9946, 0.6936], ["N", 0.0361, 0.0479, 0.9536], ["O", 0.0407, 0.9592, 0.7435], ["N", 0.1531, 0.3331, 0.6482], ["Al", 0.2694, 0.755, 0.6605], ["N", 0.4318, 0.7489, 0.8638], ["Al", 0.6707, 0.0833, 0.8166], ["O", 0.1963, 0.5409, 0.746], ["O", 0.4569, 0.9622, 0.7497], ["Al", 0.5571, 0.3974, 0.9335]]}, "structure_after_r2scan": {"lattice_angstrom": [[9.567, 5.524, 0.0], [-9.567, 5.524, 0.0], [0.0, 0.0, 46.471]], "sites_fractional": [["Ga", 0.9899, 0.4879, 0.6039], ["Ga", 0.1617, 0.8254, 0.6031], ["Ga", 0.9998, 0.9975, 0.6057], ["Ga", 0.1633, 0.3279, 0.6062], ["Ga", 0.3306, 0.66, 0.6025], ["Ga", 0.327, 0.1615, 0.6017], ["Ga", 0.4988, 0.4988, 0.6059], ["Ga", 0.663, 0.8303, 0.6012], ["Ga", 0.4955, 0.9939, 0.6039], ["Ga", 0.6655, 0.3336, 0.6021], ["Ga", 0.8346, 0.667, 0.6034], ["Ga", 0.8279, 0.1586, 0.6026], ["N", 0.1601, 0.6559, 0.5899], ["N", 0.3294, 0.9939, 0.5902], ["N", 0.1606, 0.1632, 0.5898], ["N", 0.3307, 0.4926, 0.5906], ["N", 0.4957, 0.8279, 0.5887], ["N", 0.4969, 0.3317, 0.59], ["N", 0.6652, 0.6629, 0.5902], ["N", 0.8333, 0.9953, 0.5897], ["N", 0.6632, 0.1639, 0.5901], ["N", 0.8322, 0.5006, 0.5894], ["N", 0.9996, 0.8332, 0.5901], ["N", 0.9968, 0.3257, 0.5901], ["Ga", 0.1656, 0.6649, 0.548], ["Ga", 0.333, 0.9991, 0.548], ["Ga", 0.165, 0.1666, 0.5482], ["Ga", 0.3329, 0.4982, 0.5485], ["Ga", 0.4992, 0.8327, 0.5473], ["Ga", 0.4996, 0.334, 0.548], ["Ga", 0.6662, 0.6655, 0.548], ["Ga", 0.8345, 0.9997, 0.5478], ["Ga", 0.6662, 0.1662, 0.5479], ["Ga", 0.8339, 0.5007, 0.5476], ["Ga", 0.0, 0.8341, 0.5481], ["Ga", 0.0006, 0.3326, 0.5482], ["N", 0.0, 0.5, 0.5341], ["N", 0.1667, 0.8333, 0.5341], ["N", 0.0, 0.0, 0.5341], ["N", 0.1667, 0.3333, 0.5341], ["N", 0.3333, 0.6667, 0.5341], ["N", 0.3333, 0.1667, 0.5341], ["N", 0.5, 0.5, 0.5341], ["N", 0.6667, 0.8333, 0.5341], ["N", 0.5, 0.0, 0.5341], ["N", 0.6667, 0.3333, 0.5341], ["N", 0.8333, 0.6667, 0.5341], ["N", 0.8333, 0.1667, 0.5341], ["Ga", 0.0, 0.5, 0.492], ["Ga", 0.1667, 0.8333, 0.492], ["Ga", 0.0, 0.0, 0.492], ["Ga", 0.1667, 0.3333, 0.492], ["Ga", 0.3333, 0.6667, 0.492], ["Ga", 0.3333, 0.1667, 0.492], ["Ga", 0.5, 0.5, 0.492], ["Ga", 0.6667, 0.8333, 0.492], ["Ga", 0.5, 0.0, 0.492], ["Ga", 0.6667, 0.3333, 0.492], ["Ga", 0.8333, 0.6667, 0.492], ["Ga", 0.8333, 0.1667, 0.492], ["N", 0.1667, 0.6667, 0.4782], ["N", 0.3333, 1.0, 0.4782], ["N", 0.1667, 0.1667, 0.4782], ["N", 0.3333, 0.5, 0.4782], ["N", 0.5, 0.8333, 0.4782], ["N", 0.5, 0.3333, 0.4782], ["N", 0.6667, 0.6667, 0.4782], ["N", 0.8333, 1.0, 0.4782], ["N", 0.6667, 0.1667, 0.4782], ["N", 0.8333, 0.5, 0.4782], ["N", 0.0, 0.8333, 0.4782], ["N", 1.0, 0.3333, 0.4782], ["Ga", 0.1667, 0.6667, 0.4361], ["Ga", 0.3333, 1.0, 0.4361], ["Ga", 0.1667, 0.1667, 0.4361], ["Ga", 0.3333, 0.5, 0.4361], ["Ga", 0.5, 0.8333, 0.4361], ["Ga", 0.5, 0.3333, 0.4361], ["Ga", 0.6667, 0.6667, 0.4361], ["Ga", 0.8333, 1.0, 0.4361], ["Ga", 0.6667, 0.1667, 0.4361], ["Ga", 0.8333, 0.5, 0.4361], ["Ga", 0.0, 0.8333, 0.4361], ["Ga", 1.0, 0.3333, 0.4361], ["N", 0.0, 0.5, 0.4223], ["N", 0.1667, 0.8333, 0.4223], ["N", 0.0, 0.0, 0.4223], ["N", 0.1667, 0.3333, 0.4223], ["N", 0.3333, 0.6667, 0.4223], ["N", 0.3333, 0.1667, 0.4223], ["N", 0.5, 0.5, 0.4223], ["N", 0.6667, 0.8333, 0.4223], ["N", 0.5, 0.0, 0.4223], ["N", 0.6667, 0.3333, 0.4223], ["N", 0.8333, 0.6667, 0.4223], ["N", 0.8333, 0.1667, 0.4223], ["Ga", 0.0, 0.5, 0.3802], ["Ga", 0.1667, 0.8333, 0.3802], ["Ga", 0.0, 0.0, 0.3802], ["Ga", 0.1667, 0.3333, 0.3802], ["Ga", 0.3333, 0.6667, 0.3802], ["Ga", 0.3333, 0.1667, 0.3802], ["Ga", 0.5, 0.5, 0.3802], ["Ga", 0.6667, 0.8333, 0.3802], ["Ga", 0.5, 0.0, 0.3802], ["Ga", 0.6667, 0.3333, 0.3802], ["Ga", 0.8333, 0.6667, 0.3802], ["Ga", 0.8333, 0.1667, 0.3802], ["N", 0.1667, 0.6667, 0.3664], ["N", 0.3333, 1.0, 0.3664], ["N", 0.1667, 0.1667, 0.3664], ["N", 0.3333, 0.5, 0.3664], ["N", 0.5, 0.8333, 0.3664], ["N", 0.5, 0.3333, 0.3664], ["N", 0.6667, 0.6667, 0.3664], ["N", 0.8333, 1.0, 0.3664], ["N", 0.6667, 0.1667, 0.3664], ["N", 0.8333, 0.5, 0.3664], ["N", 0.0, 0.8333, 0.3664], ["N", 1.0, 0.3333, 0.3664], ["H", 0.3333, 1.0, 0.3445], ["H", 0.1667, 0.1667, 0.3445], ["H", 0.3333, 0.5, 0.3445], ["H", 0.5, 0.8333, 0.3445], ["H", 0.6667, 0.6667, 0.3445], ["H", 0.6667, 0.1667, 0.3445], ["H", 0.8333, 0.5, 0.3445], ["H", 0.0, 0.8333, 0.3445], ["H", 1.0, 0.3333, 0.3445], ["Ga", 0.9982, 0.5029, 0.0018], ["Ga", 0.1698, 0.8383, 0.0075], ["Ga", 0.0099, 0.0152, 0.9955], ["Ga", 0.1716, 0.3378, 0.9995], ["Ga", 0.3367, 0.6676, 0.0005], ["Ga", 0.3344, 0.1684, 0.0003], ["Ga", 0.5039, 0.5065, 0.0008], ["Ga", 0.6701, 0.8361, 0.9984], ["Ga", 0.507, 0.0052, 0.0022], ["Ga", 0.6656, 0.3385, 0.9999], ["Ga", 0.8351, 0.6718, 0.9988], ["Ga", 0.8378, 0.1763, 0.9956], ["N", 0.17, 0.6702, 0.0138], ["N", 0.3387, 0.0036, 0.0149], ["N", 0.1705, 0.1691, 0.0143], ["N", 0.3373, 0.5047, 0.0147], ["N", 0.5044, 0.8367, 0.0137], ["N", 0.4983, 0.3364, 0.014], ["N", 0.6706, 0.6731, 0.014], ["N", 0.8374, 0.0058, 0.0108], ["N", 0.6718, 0.1725, 0.0138], ["N", 0.8318, 0.5056, 0.0148], ["N", 0.0039, 0.8426, 0.0128], ["N", 0.0038, 0.3388, 0.014], ["Ga", 0.167, 0.6651, 0.0566], ["Ga", 0.3357, 0.0024, 0.0571], ["Ga", 0.1665, 0.1666, 0.0555], ["Ga", 0.3334, 0.4994, 0.056], ["Ga", 0.5014, 0.8335, 0.0558], ["Ga", 0.5, 0.334, 0.0557], ["Ga", 0.6671, 0.6678, 0.0556], ["Ga", 0.8342, 0.0016, 0.0539], ["Ga", 0.6694, 0.1686, 0.0554], ["Ga", 0.8322, 0.5006, 0.056], ["Ga", 0.9979, 0.835, 0.0557], ["Ga", 0.0001, 0.3328, 0.0553], ["N", 0.0, 0.5, 0.0697], ["N", 0.1667, 0.8333, 0.0697], ["N", 0.0, 0.0, 0.0697], ["N", 0.1667, 0.3333, 0.0697], ["N", 0.3333, 0.6667, 0.0697], ["N", 0.3333, 0.1667, 0.0697], ["N", 0.5, 0.5, 0.0697], ["N", 0.6667, 0.8333, 0.0697], ["N", 0.5, 0.0, 0.0697], ["N", 0.6667, 0.3333, 0.0697], ["N", 0.8333, 0.6667, 0.0697], ["N", 0.8333, 0.1667, 0.0697], ["Ga", 0.0, 0.5, 0.1118], ["Ga", 0.1667, 0.8333, 0.1118], ["Ga", 0.0, 0.0, 0.1118], ["Ga", 0.1667, 0.3333, 0.1118], ["Ga", 0.3333, 0.6667, 0.1118], ["Ga", 0.3333, 0.1667, 0.1118], ["Ga", 0.5, 0.5, 0.1118], ["Ga", 0.6667, 0.8333, 0.1118], ["Ga", 0.5, 0.0, 0.1118], ["Ga", 0.6667, 0.3333, 0.1118], ["Ga", 0.8333, 0.6667, 0.1118], ["Ga", 0.8333, 0.1667, 0.1118], ["N", 0.1667, 0.6667, 0.1256], ["N", 0.3333, 1.0, 0.1256], ["N", 0.1667, 0.1667, 0.1256], ["N", 0.3333, 0.5, 0.1256], ["N", 0.5, 0.8333, 0.1256], ["N", 0.5, 0.3333, 0.1256], ["N", 0.6667, 0.6667, 0.1256], ["N", 0.8333, 1.0, 0.1256], ["N", 0.6667, 0.1667, 0.1256], ["N", 0.8333, 0.5, 0.1256], ["N", 0.0, 0.8333, 0.1256], ["N", 1.0, 0.3333, 0.1256], ["Ga", 0.1667, 0.6667, 0.1677], ["Ga", 0.3333, 1.0, 0.1677], ["Ga", 0.1667, 0.1667, 0.1677], ["Ga", 0.3333, 0.5, 0.1677], ["Ga", 0.5, 0.8333, 0.1677], ["Ga", 0.5, 0.3333, 0.1677], ["Ga", 0.6667, 0.6667, 0.1677], ["Ga", 0.8333, 1.0, 0.1677], ["Ga", 0.6667, 0.1667, 0.1677], ["Ga", 0.8333, 0.5, 0.1677], ["Ga", 0.0, 0.8333, 0.1677], ["Ga", 1.0, 0.3333, 0.1677], ["N", 0.0, 0.5, 0.1814], ["N", 0.1667, 0.8333, 0.1814], ["N", 0.0, 0.0, 0.1814], ["N", 0.1667, 0.3333, 0.1814], ["N", 0.3333, 0.6667, 0.1814], ["N", 0.3333, 0.1667, 0.1814], ["N", 0.5, 0.5, 0.1814], ["N", 0.6667, 0.8333, 0.1814], ["N", 0.5, 0.0, 0.1814], ["N", 0.6667, 0.3333, 0.1814], ["N", 0.8333, 0.6667, 0.1814], ["N", 0.8333, 0.1667, 0.1814], ["Ga", 0.0, 0.5, 0.2235], ["Ga", 0.1667, 0.8333, 0.2235], ["Ga", 0.0, 0.0, 0.2235], ["Ga", 0.1667, 0.3333, 0.2235], ["Ga", 0.3333, 0.6667, 0.2235], ["Ga", 0.3333, 0.1667, 0.2235], ["Ga", 0.5, 0.5, 0.2235], ["Ga", 0.6667, 0.8333, 0.2235], ["Ga", 0.5, 0.0, 0.2235], ["Ga", 0.6667, 0.3333, 0.2235], ["Ga", 0.8333, 0.6667, 0.2235], ["Ga", 0.8333, 0.1667, 0.2235], ["N", 0.1667, 0.6667, 0.2373], ["N", 0.3333, 1.0, 0.2373], ["N", 0.1667, 0.1667, 0.2373], ["N", 0.3333, 0.5, 0.2373], ["N", 0.5, 0.8333, 0.2373], ["N", 0.5, 0.3333, 0.2373], ["N", 0.6667, 0.6667, 0.2373], ["N", 0.8333, 1.0, 0.2373], ["N", 0.6667, 0.1667, 0.2373], ["N", 0.8333, 0.5, 0.2373], ["N", 0.0, 0.8333, 0.2373], ["N", 1.0, 0.3333, 0.2373], ["H", 0.3333, 1.0, 0.2593], ["H", 0.1667, 0.1667, 0.2593], ["H", 0.3333, 0.5, 0.2593], ["H", 0.5, 0.8333, 0.2593], ["H", 0.6667, 0.6667, 0.2593], ["H", 0.6667, 0.1667, 0.2593], ["H", 0.8333, 0.5, 0.2593], ["H", 0.0, 0.8333, 0.2593], ["H", 1.0, 0.3333, 0.2593], ["Al", 0.0181, 0.2182, 0.942], ["O", 0.666, 0.6575, 0.7955], ["O", 0.6706, 0.8347, 0.6416], ["Sn", 0.3978, 0.7349, 0.8225], ["O", 0.145, 0.7837, 0.6417], ["N", 0.6655, 0.3949, 0.8566], ["O", 0.9075, 0.9255, 0.7997], ["Al", 0.3252, 0.5014, 0.6637], ["Al", 0.3024, 0.4575, 0.7332], ["Al", 0.5786, 0.2163, 0.8735], ["O", 0.7601, 0.1053, 0.782], ["Al", 0.7972, 0.8615, 0.8781], ["O", 0.8812, 0.298, 0.6891], ["Al", 0.3861, 0.2595, 0.8905], ["N", 0.5616, 0.1523, 0.7973], ["N", 0.3328, 0.5502, 0.9076], ["O", 0.1596, 0.3991, 0.8487], ["Al", 0.8125, 0.1498, 0.8666], ["Al", 0.4902, 0.5774, 0.8838], ["Al", 0.9913, 0.6764, 0.6674], ["Al", 0.6384, 0.9969, 0.7552], ["O", 0.5008, 0.994, 0.9614], ["O", 0.7351, 0.9797, 0.8847], ["N", 0.3161, 0.551, 0.6998], ["Al", 0.7231, 0.8426, 0.7923], ["Al", 0.6594, 0.2871, 0.7627], ["N", 0.3767, 0.3974, 0.8691], ["O", 0.4746, 0.5399, 0.7501], ["O", 0.0358, 0.0883, 0.6958], ["O", 0.2206, 0.1031, 0.8993], ["O", 0.4796, 0.2205, 0.7493], ["Al", 0.2142, 0.6383, 0.7129], ["Al", 0.9438, 0.2245, 0.7853], ["Al", 0.8515, 0.2637, 0.7258], ["Al", 0.3104, 0.6926, 0.895], ["Al", 0.6549, 0.9793, 0.6573], ["O", 0.378, 0.5549, 0.8103], ["O", 0.9011, 0.6467, 0.8787], ["N", 0.5078, 0.519, 0.6484], ["Al", 0.9899, 0.074, 0.8278], ["N", 0.793, 0.6382, 0.7436], ["O", 0.0225, 0.0117, 0.6459], ["N", 0.3336, 0.2832, 0.6906], ["Al", 0.6845, 0.6875, 0.9388], ["Al", 0.776, 0.3639, 0.6706], ["N", 0.2363, 0.2615, 0.7447], ["Al", 0.9716, 0.2974, 0.6574], ["Al", 0.4872, 0.5237, 0.788], ["Al", 0.2429, 0.2082, 0.7826], ["O", 0.3567, 0.6702, 0.961], ["O", 0.9546, 0.2068, 0.7435], ["O", 0.5883, 0.2316, 0.6876], ["N", 0.3971, 0.3414, 0.8028], ["Al", 0.7942, 0.6098, 0.783], ["Sn", 0.6674, 0.7067, 0.7313], ["Al", 0.4911, 0.8356, 0.9476], ["Al", 0.9416, 0.9184, 0.679], ["O", 0.837, 0.4028, 0.7424], ["Al", 0.5006, 0.145, 0.9453], ["N", 0.1579, 0.8687, 0.8552], ["N", 0.685, 0.8634, 0.7542], ["O", 0.9416, 0.9611, 0.8577], ["N", 0.6481, 0.323, 0.9594], ["N", 0.2441, 0.7504, 0.8036], ["N", 0.5244, 0.228, 0.9099], ["Sn", 0.4866, 0.3194, 0.6637], ["Al", 0.9995, 0.3823, 0.8354], ["Al", 0.9553, 0.874, 0.938], ["O", 0.4516, 0.8577, 0.9119], ["N", 0.1916, 0.3322, 0.9602], ["O", 0.6656, 0.691, 0.8645], ["O", 0.8181, 0.1344, 0.6432], ["N", 0.8841, 0.1709, 0.8293], ["Al", 0.1757, 0.1791, 0.6652], ["N", 0.622, 0.0915, 0.8575], ["Al", 0.2235, 0.1688, 0.9382], ["N", 0.0876, 0.6919, 0.7341], ["O", 0.6745, 0.1546, 0.7359], ["Sn", 0.5478, 0.3064, 0.8209], ["Al", 0.9381, 0.6248, 0.939], ["O", 0.6622, 0.3581, 0.6415], ["Al", 0.5547, 0.9241, 0.8782], ["O", 0.2337, 0.0349, 0.7834], ["N", 0.8405, 0.6998, 0.9587], ["O", 0.8653, 0.4701, 0.9162], ["Al", 0.8912, 0.5708, 0.7255], ["Al", 0.2107, 0.3865, 0.8859], ["Al", 0.9472, 0.5065, 0.8799], ["O", 0.076, 0.2559, 0.9063], ["O", 0.5007, 0.966, 0.6423], ["O", 0.8175, 0.8289, 0.9143], ["O", 0.0764, 0.1824, 0.7922], ["O", 0.5172, 0.5268, 0.9606], ["O", 0.1127, 0.6188, 0.6799], ["O", 0.4034, 0.1641, 0.8575], ["Al", 0.3488, 0.2109, 0.7246], ["Al", 0.8264, 0.3543, 0.9463], ["O", 0.0573, 0.7993, 0.9247], ["Al", 0.2908, 0.36, 0.8341], ["O", 0.3247, 0.6468, 0.6424], ["O", 0.372, 0.3327, 0.9261], ["O", 0.845, 0.5314, 0.6878], ["O", 0.9267, 0.4194, 0.6415], ["Al", 0.4055, 0.0572, 0.7734], ["N", 0.8612, 0.2154, 0.9557], ["Sn", 0.1054, 0.6091, 0.7746], ["O", 0.0265, 0.826, 0.6896], ["O", 0.9697, 0.5198, 0.9634], ["O", 0.3397, 0.1307, 0.9608], ["O", 0.2939, 0.0263, 0.7177], ["O", 0.6382, 0.8144, 0.9572], ["N", 0.983, 0.713, 0.7943], ["O", 0.606, 0.887, 0.8119], ["O", 0.906, 0.3328, 0.8724], ["O", 0.3366, 0.8275, 0.695], ["Al", 0.0952, 0.7296, 0.8281], ["O", 0.1743, 0.1598, 0.838], ["O", 0.3159, 0.1745, 0.6408], ["O", 0.0172, 0.5524, 0.8426], ["Sn", 0.4853, 0.0253, 0.7074], ["O", 0.0039, 0.4049, 0.7949], ["O", 0.1315, 0.6457, 0.8942], ["O", 0.6929, 0.4269, 0.7874], ["O", 0.8394, 0.6876, 0.6439], ["Al", 0.0373, 0.897, 0.7816], ["Al", 0.2084, 0.0486, 0.8608], ["Al", 0.7172, 0.5623, 0.8755], ["N", 0.6212, 0.5505, 0.9098], ["O", 0.7589, 0.7848, 0.6892], ["Al", 0.6806, 0.6882, 0.6566], ["Al", 0.3425, 0.4843, 0.9435], ["Al", 0.0787, 0.7751, 0.8872], ["Al", 0.1234, 0.8715, 0.7225], ["Al", 0.0562, 0.126, 0.7339], ["O", 0.6332, 0.9844, 0.6938], ["N", 0.0379, 0.0476, 0.954], ["O", 0.0393, 0.9519, 0.7442], ["N", 0.1522, 0.328, 0.6486], ["Al", 0.2667, 0.749, 0.6614], ["N", 0.4348, 0.7464, 0.8642], ["Al", 0.6725, 0.0826, 0.8171], ["O", 0.2014, 0.5378, 0.7471], ["O", 0.4548, 0.9515, 0.7515], ["Al", 0.5595, 0.3966, 0.9333]]}, "definitions": "The barrier for holes is the channel's valence edge less the insulator's, and that for electrons is the insulator's conduction edge less the channel's. By our own rule, the glass's valence edge passes over one filled level for every 20 anions, which in oxides usually puts it 0.2 to 0.7 eV under the highest, and with nitrogen can put it further. Its conduction edge passes over up to as many empty levels that are spread over fewer than ten atoms.", "run_times": ["r²SCAN and HSE06 on the channel's crystal (4 atoms): 11 s on 16 vCPUs (Intel Xeon).", "melt, quench and vibrations of the glass with PET-MAD, 6 runs (122 atoms): 2,709 to 3,276 s each on 4 vCPUs (AMD EPYC).", "r²SCAN relaxation of the glass in the DFT code, with no result: 1,036 s on 16 vCPUs (AMD EPYC).", "r²SCAN relaxation of the glass in the DFT code, 5 runs (122 atoms): 133 to 293 s each on 16 vCPUs (AMD EPYC, Intel Xeon).", "levels of the glass in the DFT code, once with HSE06 and twice with dielectric-dependent PBE0, 5 runs (122 atoms): 139 to 226 s each on 16 vCPUs (AMD EPYC).", "melt and quench of the insulator on the channel with PET-MAD, 10 runs (312 atoms): 953 to 3,172 s each on 16 vCPUs (AMD EPYC, Intel Xeon).", "r²SCAN relaxation of the stack in the DFT code, 10 runs (402 atoms): 308 to 864 s each on 16 vCPUs (AMD EPYC, Intel Xeon)."]}